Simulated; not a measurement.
{"step": "Ni(iPr-dad)2* → Ni(CH3CH(CH3)NCHCHNC(CH3)CH3)(iPr-dad)* + H*", "abbreviations": {"iPr-dad": "1,4-diisopropyl-1,4-diazabutadiene, C8H16N2"}, "face": "Ni(111)", "about": "Part of a network of reactions for the thermal atomic layer deposition of Ni on itself. The slab was cut from the crystal at rev-vdW-DF2's lattice (a = 3.497 Å), and is 6.1 Å thick, with its lowest 50% of atoms held. It's a magnet in rev-vdW-DF2, with up to 0.7 μB on an atom, and the learned potentials that proposed its structures take no spin. In rev-vdW-DF2's tests of this slab with Cl, CO and an adatom, a finer k-mesh than the energies' moved an energy of adsorption by up to 0.01 eV (0.8%), a wider cell (where the site was the same) by 0.007 eV (0.4%), and more held layers by 0.01 eV (0.6%), where the percentages are of those energies' mean size. r²SCAN+rVV10 makes the clean slab a stronger magnet than rev-vdW-DF2 does (0.81 μB an atom against 0.65), and can stand apart on it: counted from CH₄ and H₂, it puts a C atom 0.48 eV higher, against at most 0.13 on the pure metals without spin.", "method": "Plane-wave PAW DFT in our DFT code. rev-vdW-DF2 made the structures and vibrations, from starts that learned potentials proposed, and r²SCAN+rVV10, optB88-vdW and RPBE are single points on those structures. optB88-vdW is close kin to rev-vdW-DF2, so their agreement shows little, and RPBE has no dispersion, so it binds large fragments too weakly. A star marks what is adsorbed. Each fragment is alone in its cell on a clean face, where a film that grows is crowded and rough. Energies are electronic, with no zero-point energy unless they say so. The slab is Ni100, with its lowest 50 atoms held, in a cell of 1.32 nm² by 27.5 Å, with a dipole correction. Its k-mesh is 2×2 shifted for structures and 2×2 shifted for energies, which are extrapolated from a Gaussian smearing of 0.2 eV. Each energy had a search for lower electronic states. rev-vdW-DF2's also tested for a magnet, and the other methods have spin only where it found one. Wavenumbers are with the slab held still, so by the reduced mass the stretch of a bond to one of its atoms is too low, by up to about half where that atom is much the lighter. Reactants and products are each at their lowest found, and apart, from runs that aren't among those timed here. For a metal complex that any cycle doses, a whole silane, H2, O2, O3 and N2O, that is only among the forms in which it lands from the gas. Free molecules and solids were relaxed in rev-vdW-DF2 too, in cells and meshes of their own, and each method has one cutoff for them and the slab. Atoms count as bonded within 1.22 times the sum of their covalent radii plus 0.1 Å, and hollows of different stacking aren't told apart.", "search": "The learned potential PET-MAD began 18 scans and 40 guesses with the bonds half made, and refined the lowest, which it also tried at 24 other places. Another learned potential climbed from 32 copies of the lowest tops. DFT tried 4 of the lowest paths, and a lower one may exist. Moves between sites and conformers are taken to be faster than the step. One calculator jumped between all these structures, which is the likely cause of any warning on its trajectory's energy.", "known_errors": ["Against 15 barriers of small molecules on Ru, Rh, Ir and NiAl, derived from measurements (three are those of functionals that match molecular beams, one of them RPBE), the mean absolute error was 0.41 eV (46% of the mean size) in rev-vdW-DF2, 0.50 (55%) in r²SCAN+rVV10, 0.35 (39%) in optB88-vdW and 0.16 (18%) in RPBE. On average rev-vdW-DF2 put the 7 from the gas 0.56 eV (77%) too low, the 5 splittings on the surface 0.29 eV (31%) too low and the 3 recombinations 0.28 eV (22%) too high. In rev-vdW-DF2, 29 differences between them of over 0.2 eV (0.87 on average) were 58% off, and 86% had the right sign. So rev-vdW-DF2 missed our pass mark (0.2 eV and 25%, with differences under 50% off and 85% right in sign). RPBE met it. Trends between faces are barely tested. No measured case had a halogen, a precursor or a large ligand, or was on Mo or a silicide.", "In all 26 whole reactions that were checked against tabulated enthalpies (of metal halides, carbonyls and RuO₄), all four methods put the way from the gaseous precursor to the film too far uphill, by a mean 1.6 to 1.9 eV a molecule (47% to 57% of the mean size). Their spread doesn't show this error, and how it's shared among the steps is unknown.", "A random 162 steps were searched again on PET-MAD alone, about three times as hard and from another seed. In rev-vdW-DF2 its top was over 0.1 eV lower (about 14% of a typical barrier) in 24, and that much higher in 11. Only 10 of the lower ones were converged saddles that lead to the products, and those were at most 0.5 eV lower.", "As a test of the program alone, VASP made r²SCAN+rVV10 single points on the same structures for 1099 steps of smaller fragments without spin. Its barriers differed from our DFT code's by a mean 0.004 eV (0.6% of their mean size), and by at most 0.03."], "outcome": "The top is a saddle that was converged on DFT's forces, with a negative curvature along its mode. DFT relaxations from its two sides gave the structures before and after it. Those could stop at 0.05 eV/Å, so either may be a shelf and no true minimum.", "top_above_the_reactants_eV": {"rev-vdW-DF2": 0.75, "r²SCAN+rVV10": 0.53, "optB88-vdW": 0.81, "RPBE": 0.92, "range": "0.39 eV, 52% of their mean size (0.28 eV without RPBE)"}, "top_above_the_free_molecule_eV": {"rev-vdW-DF2": -2.24, "r²SCAN+rVV10": -3.14, "optB88-vdW": -2.23, "RPBE": 2.05, "range": "5.19 eV, 215% of their mean size (0.91 eV without RPBE)", "signs": "differ, but only by RPBE's"}, "reaction_energy_eV": {"rev-vdW-DF2": -0.85, "r²SCAN+rVV10": -0.99, "optB88-vdW": -0.72, "RPBE": -0.58, "range": "0.41 eV, 52% of their mean size (0.27 eV without RPBE)", "signs": "agree"}, "rates": {"about": "By transition-state theory, at kT/h over the highest in free energy of the top and the two sides, with no tunnelling, diffusion or count of equivalent paths. Where two fragments meet, a constant is per site, and is to be multiplied by both coverages. The adsorbate's atoms vibrate harmonically on a rigid slab, with imaginary modes and those under 50 cm⁻¹ raised to that, which understates the entropy of what is loosely bound.", "°C": [200, 300, 400], "forward": {"rev-vdW-DF2_zero_point_change_to_the_top_eV": -0.21, "rev-vdW-DF2_prefactor_over_the_top_at_300_°C_per_s": "1.9e+13", "log10_rate_constant_per_s": {"rev-vdW-DF2": [7.4, 8.5, 9.3], "r²SCAN+rVV10": [9.7, 10.5, 11.0], "optB88-vdW": [6.8, 8.0, 8.9], "RPBE": [5.6, 7.1, 8.1], "range": [4.1, 3.4, 2.9], "range_without_RPBE": [2.9, 2.5, 2.1]}}, "backward": {"rev-vdW-DF2_zero_point_change_to_the_top_eV": 0.0, "rev-vdW-DF2_prefactor_over_the_top_at_300_°C_per_s": "2.6e+12", "log10_rate_constant_per_s": {"rev-vdW-DF2": [-4.7, -1.7, 0.5], "r²SCAN+rVV10": [-3.9, -1.0, 1.0], "optB88-vdW": [-3.9, -1.0, 1.0], "RPBE": [-3.6, -0.8, 1.2], "range": [1.1, 0.9, 0.7], "range_without_RPBE": [0.8, 0.7, 0.5]}}, "from_the_gas": {"about": "Of an ideal gas that is trapped at every collision, and then either leaves or takes this step, on 15 sites a nm².", "collisions_per_site_and_s_at_10_Pa": [4400.0, 4000.0, 3700.0], "log10_chance_per_collision": {"rev-vdW-DF2": [0.0, 0.0, 0.0], "r²SCAN+rVV10": [0.0, 0.0, 0.0], "optB88-vdW": [0.0, 0.0, 0.0], "RPBE": [-28.4, -24.8, -22.3], "range": [28.4, 24.8, 22.3], "range_without_RPBE": [0.0, 0.0, 0.0]}}}, "in_rev-vdW-DF2": {"apart": {"Ni(iPr-dad)2*": "Ni to 1 Ni; N to 1 Ni (×2); C to 3 Ni (×2); C to 1 Ni (×2)", "Ni(CH3CH(CH3)NCHCHNC(CH3)CH3)(iPr-dad)*": "Ni to 3 Ni; N to 1 Ni (×3); C to 2 Ni; C to 1 Ni (×3); N to 2 Ni", "H*": "H to 3 Ni"}, "along_the_path": {"before": {"eV_against_the_top_on_the_structures_mesh": -0.5, "parting_C18–H19_Å": 1.11, "bonded": "Ni to 3 Ni; C to 1 Ni (×3); N to 2 Ni; N to 1 Ni (×2)"}, "top": {"eV_against_the_top_on_the_structures_mesh": 0.0, "parting_C18–H19_Å": 1.44, "bonded": "Ni to 3 Ni; C to 1 Ni (×4); N to 2 Ni; H to 1 Ni; N to 1 Ni (×2)"}, "after": {"eV_against_the_top_on_the_structures_mesh": -0.53, "parting_C18–H19_Å": 2.39, "bonded": "Ni to 3 Ni; C to 1 Ni (×4); N to 2 Ni; H to 3 Ni; N to 1 Ni (×2)"}}, "at_the_top": {"bonds_to_the_slab_Å": {"Ni1–Ni(s)": [2.36, 2.48, 2.55], "C15–Ni(s)": [1.99], "N17–Ni(s)": [2.0, 2.12], "C18–Ni(s)": [2.2], "H19–Ni(s)": [1.63], "N38–Ni(s)": [1.96], "C39–Ni(s)": [2.05], "C41–Ni(s)": [2.12], "N43–Ni(s)": [1.98]}, "own_bonds_Å": {"C2–C6": 1.53, "C6–C8": 1.53, "Ni1–N12": 1.93, "C6–N12": 1.5, "N12–C13": 1.32, "C13–C15": 1.44, "C15–N17": 1.42, "N17–C18": 1.43, "C18–C20": 1.52, "C18–C24": 1.52, "C28–C32": 1.52, "C32–C34": 1.53, "Ni1–N38": 2.07, "C32–N38": 1.5, "N38–C39": 1.42, "C39–C41": 1.42, "Ni1–N43": 1.99, "C41–N43": 1.4, "N43–C44": 1.5, "C44–C46": 1.53, "C44–C50": 1.53}, "bader_charge_e": -0.74, "bader_charges_e": {"Ni1": 0.6, "C2": 0.01, "C6": 0.33, "C8": 0.03, "N12": -1.1, "C13": 0.55, "C15": 0.23, "N17": -1.0, "C18": 0.29, "C20": 0.02, "C24": 0.02, "C28": -0.0, "C32": 0.32, "C34": -0.0, "N38": -0.97, "C39": 0.24, "C41": 0.27, "N43": -1.0, "C44": 0.32, "C46": 0.01, "C50": -0.0}, "work_function_eV": {"clean": 5.34, "with_it": 3.46}, "d_band_centre_of_the_bonded_atoms_when_clean_eV": -1.46, "moment_of_the_cell_μB": {"clean": 64.57, "with_it": 63.38}, "largest_move_of_a_slab_atom_Å": 0.24, "wavenumbers_cm-1": "769i 59 70 75 77 86 93 100 109 112 121 131 138 142 145 172 178 182 188 189 207 222 236 240 247 259 261 268 272 277 280 289 297 315 323 335 340 356 391 397 405 411 433 438 445 472 474 498 527 553 589 595 660 678 692 726 768 784 800 807 838 851 881 886 897 901 908 912 918 923 925 933 941 961 980 997 1002 1053 1064 1077 1092 1100 1105 1113 1128 1141 1142 1147 1167 1179 1183 1200 1270 1280 1292 1296 1303 1306 1331 1335 1336 1343 1343 1349 1353 1356 1359 1369 1379 1387 1397 1403 1406 1412 1418 1423 1426 1428 1429 1435 1437 1444 1446 1449 1452 1455 1495 1506 2806 2837 2852 2868 2869 2885 2917 2919 2925 2936 2941 2947 2959 2963 2979 2981 2985 2989 2994 2997 2997 2998 3002 3005 3007 3014 3017 3021 3040 3049 3066", "structure_Å": "Ni1 0.00 0.00 2.04; C2 -2.35 -2.78 3.76; H3 -3.21 -2.59 4.41; H4 -2.69 -2.72 2.71; H5 -2.02 -3.81 3.94; C6 -1.25 -1.75 4.06; H7 -1.71 -0.76 4.09; C8 -0.60 -2.00 5.42; H9 -0.11 -2.99 5.44; H10 0.16 -1.24 5.64; H11 -1.36 -1.98 6.21; N12 -0.19 -1.66 3.00; C13 0.32 -2.83 2.67; H14 -0.19 -3.73 3.03; C15 1.53 -3.18 1.97; H16 1.79 -4.22 2.23; N17 2.64 -2.32 1.79; C18 3.90 -2.78 2.30; H19 4.80 -3.31 1.30; C20 3.92 -3.96 3.26; H21 3.33 -3.72 4.17; H22 4.96 -4.14 3.56; H23 3.53 -4.88 2.81; C24 4.78 -1.64 2.80; H25 4.39 -1.30 3.77; H26 4.78 -0.78 2.11; H27 5.82 -1.98 2.92; C28 -3.54 0.38 2.84; H29 -4.10 0.11 3.75; H30 -4.28 0.73 2.10; H31 -3.07 -0.53 2.43; C32 -2.52 1.47 3.14; H33 -2.01 1.22 4.09; C34 -3.27 2.79 3.36; H35 -4.14 2.59 4.00; H36 -2.66 3.55 3.86; H37 -3.64 3.19 2.40; N38 -1.42 1.50 2.12; C39 -0.74 2.74 2.07; H40 -1.24 3.63 2.47; C41 0.68 2.73 2.09; H42 1.22 3.60 2.47; N43 1.32 1.48 2.08; C44 2.57 1.35 2.89; H45 3.24 0.70 2.29; C46 2.25 0.64 4.21; H47 3.15 0.57 4.83; H48 1.85 -0.37 4.02; H49 1.49 1.21 4.77; C50 3.31 2.66 3.17; H51 4.31 2.42 3.57; H52 3.48 3.25 2.25; H53 2.79 3.28 3.91; Ni(s) 1.23 1.05 0.15; Ni(s) -0.16 -1.11 -0.04; Ni(s) -1.44 1.05 0.22; Ni(s) 1.06 -3.30 0.05; Ni(s) 2.36 -1.12 0.22; Ni(s) 3.64 -3.22 0.15; Ni(s) -0.10 3.20 0.17"}}, "notes": ["Ni(iPr-dad)2* is taken as it lands from the gas, with no full bond from its Ni to the slab. A form with one may be much lower, and may be the one in which it lands on another face.", "Whatever has over nine atoms other than H is in a wider cell than the rest. Each energy is taken against its own cell's clean slab.", "In RPBE the reactant lies above the free molecule at this structure, so that method's rates here mean little."], "doubts": ["Some of these results are doubtful; see the notes after them."], "notes_on_the_results": {"doubts": ["Ni(CH3CH(CH3)NCHCHNC(CH3)CH3)(iPr-dad)* changes the cell's moment by -2.1 μB in rev-vdW-DF2, but by +0.2 in r²SCAN+rVV10, so their magnetic states may differ.", "The top changes the cell's moment by -1.2 μB in rev-vdW-DF2, but by +1.2 in r²SCAN+rVV10, so their magnetic states may differ."]}, "run_times": ["a search for a fragment's poses with the learned potential PET-MAD (153 atoms): 2,166 s on 16 vCPUs (AMD EPYC).", "a search for a step's saddles with the learned potential PET-MAD (153 atoms): 5,355 s on 16 vCPUs (Intel Xeon).", "rev-vdW-DF2 search for a saddle and its ends in our DFT code, with the learned potential PET-MAD choosing the steps, 2 runs (153 atoms): 2,298 to 6,945 s each on 16 vCPUs (AMD EPYC).", "rev-vdW-DF2 relaxation of a slab in our DFT code (100 atoms): 535 s on 16 vCPUs (Intel Xeon).", "rev-vdW-DF2 single point on a slab in our DFT code, with a search for lower electronic states, 3 runs (100 to 153 atoms): 531 to 764 s each on 16 vCPUs (AMD EPYC, Intel Xeon).", "r²SCAN+rVV10 single point on a slab in our DFT code, with a search for lower electronic states, 2 runs (100 to 153 atoms): 1,087 to 4,087 s each on 16 vCPUs (Intel Xeon).", "optB88-vdW single point on a slab in our DFT code, with a search for lower electronic states, 2 runs (100 to 153 atoms): 408 to 870 s each on 16 vCPUs (AMD EPYC, Intel Xeon).", "RPBE single point on a slab in our DFT code, with a search for lower electronic states, 2 runs (100 to 153 atoms): 298 to 304 s each on 16 vCPUs (AMD EPYC, Intel Xeon).", "searches for saddles and their ends with a learned potential, and not DFT (153 atoms): 20 s on one shared H100.", "rev-vdW-DF2 force constants of an adsorbate by finite differences in our DFT code, 9 runs (153 atoms): 1,891 to 6,420 s each on 16 vCPUs (AMD EPYC, Intel Xeon)."]}